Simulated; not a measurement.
{"formula": "LiCoC4O4", "space_group": "P-43m", "property": "refractive index and optical absorption", "method": {"name": "r²SCAN by independent particles, moved to HSE06's gap, without excitons, local fields, phonons or spin–orbit coupling", "program": "dft", "known_error": "In our tests on 54 crystals with direct gaps over 1.2 eV, it missed the refractive index measured below the gap by 3% on average, while Abbe numbers were about a quarter too high, and absorption near the edge was often only half the measured."}, "notes": ["The onsets share the error of HSE06's gap. In our tests on eight compounds of Cr, Fe, Co or Ni without moments, HSE06's gap was always wider than the measured one, by 0.5 to 2.3 eV, about as much as it lay above plain r²SCAN's.", "The remaining notes are on the crystal's structure and ground state.", "The gap in r²SCAN is typically 20 to 30% too narrow, by our tests."], "caution": "Some of these results are doubtful; see the notes after them.", "values": {"refractive_index_at_long_wavelengths": 1.75, "electronic_permittivity": 3.05, "refractive_index_at_589_nm": 1.8, "abbe_number": 19, "onset_of_direct_absorption_at_1_per_μm_eV": 5.39, "onset_above_band_gap_eV": 0.0, "onset_of_direct_absorption_at_10_per_μm_eV": 5.39, "direct_absorption_at_589_nm_per_μm": 0, "efficiency_of_an_ideal_solar_cell_0.5_μm_thick_by_direct_absorption_percent": 0.0}, "structure": {"cell": {"a": 5.56}, "sites": [["Li", "1a", 0, 0, 0], ["Co", "1b", 0.5, 0.5, 0.5], ["C", "4e", 0.3202, 0.3202, 0.3202], ["O", "4e", 0.1994, 0.1994, 0.1994]], "relaxed_in": "r²SCAN", "starting_structure": "a calculated one from the Materials Project"}, "ground_state": {"method": "r²SCAN", "program": "dft", "energy_above_hull_meV_per_atom": 338, "magnetic_order": "none"}, "notes_on_the_results": {"notes": ["Every transition is moved up by 0.95 eV, which makes the least direct gap 5.39 eV, as in HSE06. That is also its band gap.", "The transition across r²SCAN's least direct gap, at X, is allowed: its Kane energy 2|p|²/m is 1.19 eV, as a mean over polarisations. Several states lie at each end, and the Kane energy is summed over those at one end.", "Up to 12 eV, the mean ε₂, smoothed by 0.1 eV, has peaks of 17 at 5.7 eV, 6.3 at 7.0 eV, 0.33 at 10.1 eV and 7.1 at 11.3 eV.", "If this gap lies between the filled and the empty d levels of Co, HSE06 may overstate it, since in pyrite it sets such levels over 1 eV farther apart than GW does (Zhang and Jiang, 2021, Front. Chem. 9, 747972). The onsets would then be too high, and the index too low."]}, "run_times": {"this_property": ["HSE06 single point (10 atoms, 32 k-points): 7 s on 16 vCPUs (AMD EPYC).", "r²SCAN single point with independent-particle optics (10 atoms, 5×5×5 k-mesh, 70 bands, k·p interpolation between the k-points): 14 s on 4 vCPUs (AMD EPYC).", "r²SCAN single point with independent-particle optics (10 atoms, 5×5×5 k-mesh, 1 k-point for the optics, 25 empty bands): 6 s on 4 vCPUs (AMD EPYC).", "Together these used 3.2 vCPU-minutes."]}}